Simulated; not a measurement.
{"formula": "BiInS2", "space_group": "P2_1/m", "property": "plasma frequency and Fermi velocity", "method": {"name": "r²SCAN+rVV10", "program": "The DFT code and BoltzTraP2 26.3.1", "known_error": "In our tests on 28 metals, its plasma frequencies missed the measured ones by 13% in the median and were mostly too high, most of all in the magnets Fe and FeSn, at 1.7 and 2.6 times the measured."}, "caution": "Some of these results are doubtful; see the notes after them.", "structure": {"cell": {"a": 6.354, "b": 4.013, "c": 8.981, "beta": 112.83}, "sites": [["Bi", "2e", 0.19, 0.25, 0.019], ["In", "2e", 0.7525, 0.25, 0.482], ["S", "2e", 0.1729, 0.25, 0.6822], ["S", "2e", 0.3162, 0.25, 0.3408]], "relaxed_in": "r²SCAN+rVV10", "starting_structure": "a calculated one from the Alexandria database"}, "values": {"plasma_frequency_eV": null, "rms_fermi_velocity_1e5_m_per_s": null, "resistivity_times_mean_free_path_1e-16_ohm_m2": null}, "ground_state": {"method": "r²SCAN+rVV10", "program": "dft", "energy_above_hull_meV_per_atom": 23, "magnetic_order": "none"}, "notes_on_the_results": {"notes": ["BoltzTraP2 interpolated the bands from 736 irreducible k-points. The sums over the Fermi surface are at 300 K, without spin–orbit coupling. The plasma frequency is Drude's, unscreened. All electrons are taken to have one mean free path λ, which isn't calculated. Correlations that make electrons heavier are left out. The figures below failed a check, so they are only a guide, and aren't given as values.", "The plasma frequency is 0.33 eV along b, 0.31 at 9° from c and 0.18 at 9° from the normal to the bc plane, with a root mean square of 0.28. The root-mean-square velocity is 2.98 × 10⁵ m/s. On their own k-mesh, these sums have 0.009 states per eV and atom at the Fermi level.", "The resistivity times λ is 1400 × 10⁻¹⁶ Ω m² along b, 2100 at 11° from c and 5100 at 11° from the normal to the bc plane, with a harmonic mean of 2100. A product of over 999 isn't given as a value, since it is only rough, and the k-mesh's noise can make it far too low.", "With under 0.02 states per eV and atom at the Fermi level the sums are unsure, since the k-meshes may miss or misjudge such small pockets of carriers. The valence and conduction bands overlap by next to nothing, if at all, so the number of carriers depends strongly on the temperature.", "A plasma frequency under 0.2 eV may be mostly the k-mesh's noise.", "The remaining notes are on the crystal's structure and ground state.", "The ground state's bands, in r²SCAN+rVV10, touch or overlap only slightly, and that functional can close a real gap."]}, "run_times": {"this_property": ["r²SCAN+rVV10 single point with band energies, 5 runs (8 atoms, 120 k-points): from 8 s (bands at 104 k-points) to 19 s (bands at 736 k-points) on 16 vCPUs (AMD EPYC), summing to 69 s.", "BoltzTraP2, band interpolation and Boltzmann transport, 3 runs (8 atoms, 2 bands): from 3 s (104 irreducible k-points) to 4 s (736 irreducible k-points) on 4 vCPUs (Intel Xeon), summing to 11 s.", "Together these used 19 vCPU-minutes."]}}